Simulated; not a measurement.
{"formula": "Rb7AuO2I2", "space_group": "Imm2", "property": "relaxed structure and formation energy", "method": {"name": "r²SCAN+rVV10", "program": "our DFT code"}, "notes": ["A learned potential took the relaxation's first steps, and DFT finished it. No distortion of lower symmetry was looked for, except any that an order of spins or orbitals brings, so the crystal may be unstable against one.", "The values with spin–orbit coupling rest on a further run, with no atom moved. All the others leave it out. In our tests on six compounds, our DFT code and VASP differed by 0.01 eV per atom on average in the coupling's effect on the formation energy.", "The hull is built from a list of measured and predicted phases of these elements, in the same method. Most of those were relaxed by a learned potential and then loosely by DFT, which in a few left the potential's cell as it was.", "In our tests the cohesive energies of 22 transition metals missed by 0.4 eV per atom on average, and a compound carries its elements' errors in proportion.", "A label such as Rb1 counts that element's sites, in the structure's order.", "The formation energy is relative to bcc Rb, fcc Au, O₂ molecules and solid I₂.", "Our list of phases has no other structure of this formula, so none was compared."], "caution": "Some of these results are doubtful; see the notes after them.", "structure": {"cell": {"a": 4.745, "b": 26.548, "c": 7.412}, "sites": [["Rb", "2a", 0, 0, 0], ["Rb", "4d", 0, 0.0784, 0.4564], ["Rb", "4d", 0, 0.198, 0.171], ["Rb", "4d", 0, 0.3893, 0.4409], ["Au", "2b", 0, 0.5, 0.1562], ["O", "4d", 0, 0.0976, 0.1214], ["I", "4d", 0, 0.1994, 0.6708]], "relaxed_in": "r²SCAN+rVV10", "before_relaxation": {"source": "a calculated one from the Alexandria database", "space_group": "Imm2", "cell": {"a": 4.968, "b": 26.831, "c": 7.67}, "sites": [["Rb", "2a", 0, 0, 0], ["Rb", "4d", 0, 0.0794, 0.4528], ["Rb", "4d", 0, 0.1997, 0.1701], ["Rb", "4d", 0, 0.3895, 0.4561], ["Au", "2b", 0, 0.5, 0.1593], ["O", "4d", 0, 0.0981, 0.1258], ["I", "4d", 0, 0.1997, 0.6709]]}}, "values": {"formation_energy_eV_per_atom": -1.104, "energy_above_hull_meV_per_atom": 103, "cohesive_energy_eV_per_atom": 2.62, "band_gap_eV": 0.91, "gap_is_direct": false, "least_direct_gap_eV": 1.02, "density_g_per_cm3": 3.85, "volume_Å3_per_atom": 38.9, "magnetic_order": "none", "formation_energy_with_spin_orbit_eV_per_atom": -1.088, "band_gap_with_spin_orbit_eV": 0.86, "least_direct_gap_with_spin_orbit_eV": 0.97, "dimensions_of_bonding": 3, "is_polar": true, "nearest_neighbours_Å": {"Rb–O": 2.53, "Rb–Au": 3.48, "Rb–I": 3.58}, "neighbours": {"Rb1": "2 O at 2.74 Å (142° apart) and 2 Au at 3.48 Å", "Rb2": "1 O at 2.53 Å, 2 Au at 3.49 Å and 1 I at 3.58 Å", "Rb3": "1 O at 2.69 Å and 4 I (2 at 3.61, 1 at 3.70 and 1 at 3.71 Å)", "Rb4": "2 O at 2.75 Å (120° apart), 1 Au at 3.62 Å, 4 Rb (2 at 3.73 and 2 at 3.80 Å) and 2 I at 3.90 Å", "Au": "8 Rb (2 at 3.48, 4 at 3.49 and 2 at 3.62 Å)", "O": "5 Rb at 2.53 to 2.75 Å [ORb₅ trigonal bipyramid]", "I": "7 Rb at 3.58 to 3.90 Å"}, "lowest_mixture_of_other_formulas": [{"formula": "Rb3OI", "space_group": "P6_3/mmc", "share_of_atoms": 0.833, "formation_energy_eV_per_atom": -1.397}, {"formula": "RbAu", "space_group": "Cmcm", "share_of_atoms": 0.167, "formation_energy_eV_per_atom": -0.26, "structure_is_from": "Alexandria"}], "energy_above_that_mixture_meV_per_atom": 103}, "notes_on_the_results": {"notes": ["The RbAu in the mixture lies 20 meV per atom below a measured form, which is in space group Pm-3m (COD 1517938).", "No moments survive from a start with parallel spins.", "The band gap is indirect, from the zone-boundary point k = (0.5, 0.5, 0) to the zone-boundary point k = (0, 0.5, 0.5). The least direct gap lies at the zone-boundary point k = (0, 0.5, 0.5). Here k is in the reciprocal axes of the conventional cell.", "In our tests on compounds of Rh, Ir, Pd, Pt or Au with oxygen or a halogen, so narrow a gap in r²SCAN+rVV10 was typically 45 to 65% narrower than HSE06's, which may itself be too wide."], "on_the_method": {"known_error": "On compounds with a large volume per atom in our tests, it missed measured formation enthalpies by 0.06 eV per atom and volumes by 1.7% on average. Its competing phases and elements may have used any of our builds. Put on one zero, their energies agreed within 0.13 meV per atom in nine of ten, but about one magnetic run in fifty ended in another state."}}, "run_times": {"relaxation_and_ground_state": ["The learned potential PET-MAD, first guess at the structure, which DFT may not use (12 atoms): 13 s on 4 vCPUs (Intel Xeon).", "Our DFT code, r²SCAN+rVV10 single point, 2 runs (12 atoms): 18 s (36 k-points) and 41 s (25 k-points, spin-polarised) on 4 vCPUs (Intel Xeon).", "Our DFT code, r²SCAN+rVV10 single point (12 atoms, 120 k-points): 13 s on 16 vCPUs (Intel Xeon).", "Our DFT code, r²SCAN+rVV10 relaxation, 2 runs (12 atoms): 14 s (96 k-points, 2 steps) and 33 s (40 k-points, 7 steps) on 16 vCPUs (Intel Xeon).", "Our DFT code, r²SCAN+rVV10 single point with band energies (12 atoms, 64 k-points, bands at 59 k-points): 32 s on 16 vCPUs (Intel Xeon).", "Our DFT code, r²SCAN+rVV10 single point with band energies (12 atoms, 64 k-points, bands at 11 k-points): 29 s on 4 vCPUs (Intel Xeon).", "Our DFT code, r²SCAN+rVV10+SOC single point with band energies (12 atoms, 36 k-points, bands at 10 k-points): 38 s on 16 vCPUs (Intel Xeon).", "Together these used 41 vCPU-minutes."]}}